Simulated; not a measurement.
{"formula": "Ca2MnGeO6", "space_group": "P2_1/c", "property": "effective masses", "method": {"name": "r²SCAN+U without spin–orbit coupling or phonons, as the bare bands' conductivity masses, averaged over each edge's carriers at 300 K", "program": "The DFT code and BoltzTraP2 26.3.1"}, "notes": ["A carrier's mass is the harmonic mean over directions.", "The distance to the next band is the least at one k-point, among the states within 0.1 eV of the edge.", "A density-of-states mass is that of one band with both spins which would hold as many carriers.", "The moments are held in their order, which a real crystal may have lost at 300 K. Another order, even of nearly the same energy, can halve or double a heavy mass.", "These masses can depend strongly on the U, and with the same U two codes differed by a quarter in one of our tests. Real carriers in such a crystal may hop as small polarons, which are left out.", "Coordinates of k are in the reciprocal axes of the conventional cell.", "The remaining notes are on the crystal's structure and ground state.", "In our tests on oxides, the gap in r²SCAN with a U missed measured ones by 0.5 eV on average, and was about as often too wide as too narrow.", "r²SCAN+U can choose the wrong magnetic order, or give one to a crystal that really has none."], "caution": "Some of these results are doubtful; see the notes after them.", "structure": {"cell": {"a": 5.261, "b": 5.289, "c": 9.114, "beta": 125.23}, "sites": [["Ca", "4e", 0.2428, 0.0369, 0.75], ["Mn", "2a", 0, 0, 0], ["Ge", "2d", 0.5, 0, 0.5], ["O", "4e", 0.1775, 0.2125, 0.4638], ["O", "4e", 0.2518, 0.7146, 0.4635], ["O", "4e", 0.3209, 0.0124, 0.251]], "relaxed_in": "r²SCAN+U (U = 1.7 eV on Mn)", "starting_structure": "a calculated one from the Alexandria database"}, "values": {"electron_mass_mₑ": 1.2, "electron_masses_by_direction_mₑ": {"along b": 1.1, "at 4° from the normal to the ab plane": 1.2, "at 4° from a": 1.3}, "electron_density_of_states_mass_mₑ": 1.3, "effective_density_of_conduction_states_at_300_K_per_cm3": 3.6e+19, "conduction_bottom_at": "Γ", "distance_to_the_next_conduction_band_of_its_spin_eV": 0.0, "distance_to_the_conduction_bottom_of_the_other_spin_eV": 1.19, "hole_mass_mₑ": 4.7, "hole_masses_by_direction_mₑ": {"at 4° from the normal to the ab plane": 4.1, "at 4° from a": 4.3, "along b": 6.2}, "hole_density_of_states_mass_mₑ": 6.4, "effective_density_of_valence_states_at_300_K_per_cm3": 4.1e+20, "valence_top_at": "zone-boundary point k = (0.5, 0.5, −0.5)", "distance_to_the_next_valence_band_of_its_spin_eV": 0.0, "distance_to_the_valence_top_of_the_other_spin_eV": 0.03}, "ground_state": {"method": "r²SCAN+U", "program": "dft", "energy_above_hull_meV_per_atom": 50, "magnetic_order": "ferromagnetic"}, "notes_on_the_results": {"notes": ["Two bands of one spin meet at the valence top.", "HSE06 puts the valence top near k = (0.25, 0.17, −0.25), so the holes' masses may differ from these."], "on_the_method": {"known_error": "We have no test on magnets or on bands as narrow as its holes', whose masses depend strongly on the functional and the U, and whose real carriers often hop as small polarons."}}, "run_times": {"this_property": ["r²SCAN+U single point with band energies, 5 runs (20 atoms, 192 k-points, spin-polarised): from 30 s (bands at 78 k-points) to 62 s (bands at 260 k-points) on 16 vCPUs (AMD EPYC), summing to 4.2 min.", "BoltzTraP2, band interpolation and Boltzmann transport (20 atoms, 20 bands, 588 irreducible k-points): 9 s on 4 vCPUs (Intel Xeon).", "Together these used 68 vCPU-minutes."]}}